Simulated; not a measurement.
{"formula": "Cs4BaP6O18", "space_group": "P31c", "property": "spontaneous polarisation and its reversal", "method": {"name": "r²SCAN, by the Berry phase along a path from a relaxed non-polar structure, at 0 K", "program": "The DFT code, with our own scripts for that structure, the path, the branch and the barrier", "known_error": "In our tests on 22 ferroelectric phases, the polarisation at 0 K was typically 28% from the one measured at finite temperature and usually too high, by half or more in all five with barriers under 5 meV per atom. At worst it was 6.6 times the measured one in SrBi₂Ta₂O₉ and 3.5 times in Sn₂P₂S₆, or 1.9 and 2.3 times other published values, which we took up only after seeing those misses. No measurement tests the barrier or the field."}, "notes": ["The polarisation is the change from the reference, a non-polar structure halfway to the reversed crystal, on the one branch that the Berry phase follows over 7 points of a path from there to the crystal, which are interpolated and not relaxed. It is the charge that this route carries, and one that moves other atoms, or turns whole molecules, can give another size or the opposite sign.", "The reference was relaxed with its symmetry held, and is given with its own axes, origin and order of sites.", "The reference is the top of the path. Another route could be easier.", "The ideal field comes from the path's steepest slope of the energy against the polarisation, with the whole crystal turning over at once. Real crystals switch at far lower fields, by moving the walls between domains, if they don't break down first.", "Of six far references that were found, DFT was given only the one that a learned potential, PET-OMat, chose after relaxing each itself. No value here is the potential's.", "References were sought only in the crystal's primitive cell. An antipolar order that needs a larger cell wasn't tried, and could lie far lower, even below the crystal.", "The remaining notes are on the crystal's structure and ground state.", "The gap in r²SCAN is typically 20 to 30% too narrow, by our tests."], "caution": "Some of these results are doubtful; see the notes after them.", "structure": {"cell": {"a": 11.588, "c": 9.12}, "sites": [["Cs", "2b", "1/3", "2/3", 0], ["Cs", "6c", 0.0075, 0.2368, 0.2396], ["Ba", "2b", "1/3", "2/3", 0.491], ["P", "6c", 0.0049, 0.5501, 0.7591], ["P", "6c", 0.0249, 0.7161, 0.5067], ["O", "6c", 0.0191, 0.6769, 0.1707], ["O", "6c", 0.0438, 0.8363, 0.9762], ["O", "6c", 0.0469, 0.6233, 0.9169], ["O", "6c", 0.1242, 0.5474, 0.7038], ["O", "6c", 0.1253, 0.5494, 0.2696], ["O", "6c", 0.1718, 0.7815, 0.4889]], "relaxed_in": "r²SCAN", "starting_structure": "a calculated one from the Materials Project"}, "values": {"spontaneous_polarisation_μC_per_cm2": 1.1, "switching_barrier_upper_bound_meV_per_atom": 8.1, "polar_well_depth_upper_bound_meV_per_atom": 8.1, "ideal_switching_field_upper_bound_MV_per_cm": 111, "its_components_along_the_axes_μC_per_cm2": {"c": 1.1}, "quanta_between_branches_μC_per_cm2": {"c": 13.8}, "shifts_along_the_polarisation_Å": {"Cs1": -0.04, "Cs2": -0.13, "Ba": -0.12, "P1": 0.04, "P2": 0.02, "O1": 0.32, "O2": -0.26, "O3": 0.4, "O4": 0.01, "O5": -0.33, "O6": -0.14}, "reference_band_gap_eV": 5.86, "reference_energy_above_the_crystal_meV_per_atom": 8.1, "reference_structure": {"space_group": "P-62c", "cell": {"a": 11.505, "c": 9.334}, "sites": [["Cs", "2c", "1/3", "2/3", 0.25], ["Cs", "6g", 0.2316, 0, 0], ["Ba", "2d", "2/3", "1/3", 0.25], ["P", "6g", 0.5467, 0, 0], ["P", "6h", 0.2996, 0.2875, 0.25], ["O", "6h", 0.0481, 0.8483, 0.25], ["O", "6h", 0.3877, 0.2276, 0.25], ["O", "12i", 0.0571, 0.6647, 0.1188], ["O", "12i", 0.1195, 0.5415, 0.5516]]}}, "ground_state": {"method": "r²SCAN", "program": "dft", "energy_above_hull_meV_per_atom": 0, "magnetic_order": "none"}, "notes_on_the_results": {"notes": ["The shifts of the crystal's sites run from the reference to the crystal, and are measured from the mean of the O atoms. The largest shift in any direction is 0.62 Å, of O.", "The path has a gap at every point that was calculated.", "Another reference, in space group P-62c, lies 224 meV per atom above the crystal. Its unrelaxed path's barrier is 224 meV per atom. By that route the polarisation would be 42.4 μC/cm² along +c, since other atoms end in other places, and so more or less charge is carried across the crystal.", "The search went on to far references, which take a large shear, or a shift of over 1.2 Å for some atom or 0.56 Å as a root mean square. Their paths' values are printed only for comparison, since a real crystal may well not switch by so long a route.", "A far one, in space group P-62c, lies 117 meV per atom above the crystal. Its unrelaxed path's barrier is 150 meV per atom, and it carries 21.8 μC/cm²."]}, "run_times": {"this_property": ["r²SCAN relaxation, 4 runs (58 atoms, 12 k-points): from 16 s (2 steps) to 37 s (12 steps) on 16 vCPUs (AMD EPYC), summing to 1.9 min.", "r²SCAN single point, 3 runs (58 atoms): from 21 s (36 k-points) to 42 s (4×4×4 k-mesh) on 16 vCPUs, summing to 1.7 min.", "r²SCAN single point with band energies, 6 runs (58 atoms, 12 k-points): from 13 s (bands at 3 k-points) to 50 s (bands at 28 k-points) on 16 vCPUs (AMD EPYC), summing to 3.5 min.", "r²SCAN single point with Berry-phase polarisation, 23 runs (58 atoms, 3×3×3 k-mesh): 15 to 38 s each on 16 vCPUs, summing to 8.9 min.", "The learned potential PET-OMat, screening of polarisation-switching paths (58 atoms, 6 paths): 67 s on 4 vCPUs (Intel Xeon).", "Together these used 4.3 vCPU-hours."]}}